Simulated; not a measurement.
{"property": "core-level binding energies and their shifts (XPS)", "surface": "bare Ge(100), with buckled dimers (p(2×2))", "species": "HfCp(NMe2)3 ((cyclopentadienyl)tris(dimethylamido)hafnium), adsorbed whole. Its Hf is bonded to 1 Ge of the surface; 2 of its N are each bonded to 1 Ge of the surface.", "structure_from": "r²SCAN+rVV10 in our DFT code relaxed it, after a search with a learned potential. It's the lowest structure found in which the adsorbate stays whole, and its reactions, which may lead lower, weren't searched for. In that functional it lies at -1.95 eV from the clean slab and the free adsorbate.", "series": ["Core levels after adsorption of compounds of Hf on bare Ge(100), with buckled dimers (p(2×2)), changing the ligands", "Core levels after adsorption of HfCp(NMe2)3 on the bare (100) faces of group IV, changing the crystal", "Core levels after adsorption of HfCp(NMe2)3 on Ge(100), changing how the surface is ended"], "slab": "The slab was cut from the bulk crystal, with 7 atomic layers and an H-capped back. The lowest 2 layers and their H are held. Here its cell has 56 Ge, 39 H, Hf, 11 C and 3 N in all, on 1.28 nm², which makes 0.78 of the added species per nm². The p(2×2) buckling stands in for the real face's closely related c(4×2).", "definition": "A binding energy is the energy that takes one electron out of that atom's core shell, with the other electrons relaxed and the nuclei held, as in the main line of an X-ray photoelectron spectrum (XPS). It counts from the clean face's vacuum level, with the substrate's own lines held where they are on the clean face, as spectra are aligned in practice. A measured spectrum counts from the sample's Fermi level, and so lies several eV lower, so it's the distances between the lines here, the substrate's included, that compare with one. A shift is this line less the other, so that a positive one is a higher binding energy. Its initial-state part is the change in the depth of the shell's Kohn–Sham level without a hole, and its final-state part is the rest, which is negative where the hole is better screened. Satellites, multiplets and vibrations are left out.", "method": "Plane-wave PAW DFT in VASP 6.6.1, in r²SCAN, HSE06 and PBEsol, all on that one structure, with a cutoff of 450 eV, real-space projectors, Gaussian smearing of 0.05 eV, a shifted 2×2 mesh, and the Coulomb kernel cut off across the vacuum. The PAW files are Ge_d, H, Hf_sv_GW, C and N_GW. Each energy is the difference of two self-consistent total energies, with and without the hole (ΔSCF). The hole is spherical and has no spin, and the rest of the core is frozen. The runs have no spin. The electron leaves the slab. Our own classical correction turns the thin slab, with a hole in every cell, into a thick solid with one hole. It treats the hole as a charge in a layered dielectric (after Komsa and Pasquarello, Phys. Rev. Lett. 110, 095505, 2013), whose permittivity is the slab's own answer to a field in r²SCAN. With a hole the bands' fillings are held, with few or no empty bands, so VASP's warnings of too few bands and of their order are expected. The energy is minimised until a step gains under 3 meV, or for at most 16 steps (twice, if those still gain over 30), in PBEsol from the ground state's orbitals, and then in each other functional from the last one's. That aims at the state which grows out of the ground state, though where the hole pulls an empty level down, electrons can drift into it. Ge's 3d shell is in the valence, so a hole in its 3p shell stands in for one in 3d. HSE06 took one point of that mesh, plus r²SCAN's change from there to the whole mesh. Charges are Bader's, from critic2, and count the hole's own. They're only a rough guide to a shift, since a hole makes its atom's basin swell, and the border between two atoms of one element moves easily. So a species' gain of Bader electrons overstates what the hole draws from the slab, most of all where its atom is bonded to the surface. A bond here is a distance within about 0.4 Å of the sum of two covalent radii.", "scale": "The calculation gives only differences, so each functional is made to match one measured line of each element, which no shift depends on: Hf 4f7/2 at 14.2 eV from the Fermi level in hafnium (as given by the X-Ray Data Booklet), with HSE06 made to match r²SCAN on HfCl4 gas instead; N 1s at 405.52 eV in NH3 gas (as given by Jana and Herbert, 2023); C 1s at 290.84 eV in CH4 gas (as given by Wang and Chong, 2025); Ge 3d5/2 at 36.85 eV in GeH4 gas (our estimate from the unresolved doublet's 36.9 eV in Perry and Jolly, 1973, on a later calibration). ", "known_errors": "Our lab check was on bare and ended faces of Si, Ge, diamond and SiC, small organic molecules on Si and Ge, and bare III–V faces. r²SCAN missed 31 measured shifts between two lines of one element in one sample by 0.12 eV on average, or 25% of their mean size (HSE06 by 0.12 eV and PBEsol by 0.14 eV), and by 0.6 at most, and had the right sign in 24 of the 25 of 0.2 eV or more. It missed 6 distances between lines of unlike elements by 0.17 eV on average, or 0.06% (HSE06 by 0.16 eV and PBEsol by 0.24 eV), and by 0.3 at most. In a change of those from one species or surface to another it missed by 0.23 eV, or 25% of the changes' mean size. That met our own marks. It had no case like this one, with such a species on this sort of substrate, so these values' errors may be larger. A transition metal's own line in a compound is less sure: r²SCAN missed 6 measured shifts of Ti, Cr, Fe and Co between gases by 0.45 eV on average, or 18% (HSE06 by 0.30 eV). The scale of Hf is set in a metallic crystal, and carries over to other materials less well. On such scales r²SCAN's binding energies of gases were off from measurements by -0.1 to +0.1 eV for Sn, -1.2 to -0.3 eV for Ti, -1.1 to -0.3 eV for Cr, +0.3 to +0.4 eV for Fe and +0.2 to +0.9 eV for Co (at most 0.3%), and no other element was tested. A distance between such a line and another element's has that error too, and shifts between like compounds should be surer. On the molecules by which we chose the PAW files, r²SCAN's shifts differed on average from those of all-electron PySCF, whose whole core relaxes, by 0.04 eV for Hf (2%; 3 molecules; 0.25 eV in the final-state part alone), 0.04 eV for N (1%; 8 molecules; 0.02 eV in the final-state part alone), 0.05 eV for C (1%; 10 molecules; 0.03 eV in the final-state part alone) and 0.04 eV for Ge (1%; 5 molecules; 0.10 eV in the final-state part alone). In tests on a few insulators and semiconductors, a line moved by 0.03 eV on average and 0.16 at most with the holes twice as far apart, at the same coverage (21 holes, in PBEsol); by 0.03 eV on average and 0.10 at most with a thicker slab (9 holes, in PBEsol); by 0.01 eV on average and 0.08 at most with a finer k-mesh (15 holes, in PBEsol); by 0.03 eV on average and 0.13 at most with a cutoff of 600 eV and exact projectors (9 holes, in r²SCAN). No shift of a surface species from a free molecule was checked against measurements, and such a one also has the error of the face's vacuum level. The lines are for this coverage, and include the field of the species in the other cells. In three PBEsol tests outside metals, a quarter of the coverage moved a line by 0.14 to 0.37 eV, or 14 to 27% of the species' change to the vacuum level. A line also depends on its structure: bonds 0.02 Å shorter moved one molecule's Hf 4f by 0.22 eV.", "doubts_on_the_structure": ["It counts as whole, but has 1 Hf–N bond stretched by over 18%, and so has gone part of the way to a reaction."], "substrate": {"about": "Its own lines are of a hole on one atom near the clean slab's middle, which is only 4 Å under its outermost atoms, moved by their initial-state shifts to the mean of that element's atoms there.", "binding_energy_eV": {"Ge 3d5/2": {"r²SCAN": 33.8, "HSE06": 33.82, "PBEsol": 33.82}}, "standard_deviation_of_those_atoms'_levels_in_r²SCAN_eV": {"Ge": 0.07}, "electronic_permittivity_in_the_slab's_middle_in_r²SCAN": 15.5, "change_of_the_vacuum_level_from_the_clean_face's_in_r²SCAN_eV": -1.47}, "lines": [{"line": "Hf 4f7/2", "atom": "Hf1", "which_is": "Hf in HfCp(NMe2)3, bonded to 3 N and 5 C, and to Ge of the surface", "atoms_like_it_with_itself": 1, "bond_lengths_ang": {"N": [2.08, 2.39, 2.42], "C": [2.46, 2.49, 2.52, 2.57, 2.59], "surface Ge": [2.92]}, "height_over_the_clean_face's_outermost_heavy_atom_ang": 2.2, "doubt": "Its energy was slow to settle, probably as electrons drifted into a level that the hole pulls down. So every functional's value may include some or all of that transfer, and a measured line may be split, or lie higher. ", "binding_energy_eV": {"r²SCAN": 21.27, "HSE06": 21.23, "PBEsol": 20.91}, "shifts": [{"from": "free HfCp(NMe2)3's Hf bonded to 3 N and 5 C", "eV": {"r²SCAN": 0.83, "HSE06": 0.84, "PBEsol": 0.74}, "initial-state_part_in_r²SCAN_eV": 2.89, "final-state_part_in_r²SCAN_eV": -2.06}], "in_r²SCAN": {"bader_charge_without_and_with_the_hole_e": [2.2, 1.95], "species'_gain_of_bader_electrons_with_the_hole": 0.61, "correction_for_the_hole's_images_already_included_eV": 2.71}}, {"line": "N 1s", "atom": "N2", "which_is": "N in HfCp(NMe2)3, bonded to 2 C and Hf, and to Ge of the surface", "atoms_like_it_with_itself": 2, "bond_lengths_ang": {"C": [1.48, 1.48], "Hf": [2.42], "surface Ge": [2.04]}, "height_over_the_clean_face's_outermost_heavy_atom_ang": 1.5, "binding_energy_eV": {"r²SCAN": 403.83, "HSE06": 403.86, "PBEsol": 403.88}, "shifts": [{"from": "free HfCp(NMe2)3's N bonded to 2 C and Hf (the mean of 3 such atoms, at 402.88 eV in r²SCAN, which lie from 402.71 to 402.98)", "eV": {"r²SCAN": 0.95, "HSE06": 0.99, "PBEsol": 0.8}, "initial-state_part_in_r²SCAN_eV": 2.91, "final-state_part_in_r²SCAN_eV": -1.96}], "in_r²SCAN": {"bader_charge_without_and_with_the_hole_e": [-1.25, -1.2], "species'_gain_of_bader_electrons_with_the_hole": 0.32, "range_of_the_like_atoms'_initial-state_shifts_from_this_one_eV": [0.0, 0.14], "correction_for_the_hole's_images_already_included_eV": 2.63}}, {"line": "C 1s", "atom": "C3", "which_is": "C in HfCp(NMe2)3, bonded to 3 H and N", "atoms_like_it_with_itself": 6, "bond_lengths_ang": {"H": [1.09, 1.09, 1.1], "N": [1.49]}, "height_over_the_clean_face's_outermost_heavy_atom_ang": 0.9, "binding_energy_eV": {"r²SCAN": 290.52, "HSE06": 290.53, "PBEsol": 290.35}, "shifts": [{"from": "free HfCp(NMe2)3's C bonded to 3 H and N", "eV": {"r²SCAN": -0.23, "HSE06": -0.24, "PBEsol": -0.38}, "initial-state_part_in_r²SCAN_eV": 1.58, "final-state_part_in_r²SCAN_eV": -1.81}], "in_r²SCAN": {"bader_charge_without_and_with_the_hole_e": [0.34, -0.78], "species'_gain_of_bader_electrons_with_the_hole": 0.19, "range_of_the_like_atoms'_initial-state_shifts_from_this_one_eV": [-0.41, 0.17], "correction_for_the_hole's_images_already_included_eV": 2.62}}, {"line": "N 1s", "atom": "N4", "which_is": "N in HfCp(NMe2)3, bonded to 2 C and Hf", "atoms_like_it_with_itself": 1, "bond_lengths_ang": {"C": [1.45, 1.46], "Hf": [2.08]}, "height_over_the_clean_face's_outermost_heavy_atom_ang": 3.3, "binding_energy_eV": {"r²SCAN": 402.99, "HSE06": 402.93, "PBEsol": 403.11}, "shifts": [{"from": "free HfCp(NMe2)3's N bonded to 2 C and Hf (the mean of 3 such atoms, at 402.88 eV in r²SCAN, which lie from 402.71 to 402.98)", "eV": {"HSE06": 0.06, "PBEsol": 0.03}, "initial-state_part_in_r²SCAN_eV": 1.74, "final-state_part_in_r²SCAN_eV": -1.62}], "in_r²SCAN": {"bader_charge_without_and_with_the_hole_e": [-1.28, -1.19], "species'_gain_of_bader_electrons_with_the_hole": 0.33, "correction_for_the_hole's_images_already_included_eV": 2.91}}, {"line": "C 1s", "atom": "C5", "which_is": "C in HfCp(NMe2)3, bonded to H, 2 C and Hf", "atoms_like_it_with_itself": 5, "bond_lengths_ang": {"H": [1.08], "C": [1.41, 1.42], "Hf": [2.46]}, "height_over_the_clean_face's_outermost_heavy_atom_ang": 4.4, "doubt": "Its energy was slow to settle, probably as electrons drifted into a level that the hole pulls down. So every functional's value may include some or all of that transfer, and a measured line may be split, or lie higher. ", "binding_energy_eV": {"r²SCAN": 290.14, "HSE06": 290.21, "PBEsol": 290.11}, "shifts": [{"from": "free HfCp(NMe2)3's C bonded to H, 2 C and Hf", "eV": {"r²SCAN": 0.21, "HSE06": 0.18, "PBEsol": 0.13}, "initial-state_part_in_r²SCAN_eV": 1.7, "final-state_part_in_r²SCAN_eV": -1.49}], "in_r²SCAN": {"bader_charge_without_and_with_the_hole_e": [-0.17, -1.3], "species'_gain_of_bader_electrons_with_the_hole": 0.34, "range_of_the_like_atoms'_initial-state_shifts_from_this_one_eV": [-0.09, 0.01], "correction_for_the_hole's_images_already_included_eV": 2.97}}, {"line": "Ge 3d5/2", "atom": "Ge6", "which_is": "surface Ge bonded to 3 Ge, and to Hf of the species", "atoms_like_it_with_itself": 1, "bond_lengths_ang": {"Ge": [2.42, 2.46, 2.5], "species Hf": [2.92]}, "height_over_the_clean_face's_outermost_heavy_atom_ang": -0.4, "binding_energy_eV": {"r²SCAN": 33.18, "HSE06": 33.22, "PBEsol": 33.24}, "shifts": [{"from": "the substrate's own line", "eV": {"r²SCAN": -0.62, "HSE06": -0.6, "PBEsol": -0.58}, "initial-state_part_in_r²SCAN_eV": -0.6, "final-state_part_in_r²SCAN_eV": -0.02}], "in_r²SCAN": {"bader_charge_without_and_with_the_hole_e": [-0.3, -0.54], "correction_for_the_hole's_images_already_included_eV": 2.43}}, {"line": "Ge 3d5/2", "atom": "Ge7", "which_is": "surface Ge bonded to 3 Ge, and to N of the species", "atoms_like_it_with_itself": 2, "bond_lengths_ang": {"Ge": [2.46, 2.47, 2.49], "species N": [2.04]}, "height_over_the_clean_face's_outermost_heavy_atom_ang": -0.6, "binding_energy_eV": {"r²SCAN": 34.1, "HSE06": 34.17, "PBEsol": 34.06}, "shifts": [{"from": "the substrate's own line", "eV": {"r²SCAN": 0.3, "HSE06": 0.35, "PBEsol": 0.23}, "initial-state_part_in_r²SCAN_eV": 0.23, "final-state_part_in_r²SCAN_eV": 0.07}], "in_r²SCAN": {"bader_charge_without_and_with_the_hole_e": [0.34], "correction_for_the_hole's_images_already_included_eV": 2.44}}], "agreement_of_the_functionals": {"shifts_whose_sign_they_agree_on": 6, "shifts_whose_sign_they_disagree_on": 0, "other_shifts_within_0.1_eV_of_zero_in_one_or_more": 1, "their_mean_span": "0.11 eV, or 23% of the shifts' mean size"}, "clean_face's_top_atoms'_binding_energies_in_r²SCAN_eV": ["Ge bonded to 3 Ge, 0.0 Å deep: 33.29", "Ge bonded to 4 Ge, 1.6 Å deep: 33.65", "Ge bonded to 3 Ge, 0.8 Å deep: 33.86"], "structure": {"about": "In Å, with z along the outward normal. The atoms with lines are numbered, and the rest of the species and the slab's nearest atoms follow.", "cell_ang": [[11.313, 0.0, 0.0], [0.0, 11.313, 0.0], [0.0, 0.0, 26.0]], "atoms": ["Hf1 0.00 0.00 0.00", "N2 2.25 -0.53 -0.71", "C3 -2.96 0.82 -1.22", "N4 0.03 -1.76 1.11", "C5 -0.31 1.01 2.22", "Ge6 0.38 1.42 -2.52", "Ge7 2.12 -0.31 -2.73", "C -0.71 2.45 0.48", "C -1.32 1.60 1.43", "C 0.94 1.50 1.75", "C 0.69 2.38 0.68", "H -1.21 3.03 -0.27", "H -2.38 1.43 1.55", "H -0.46 0.33 3.04", "H 1.91 1.27 2.16", "H 1.43 2.92 0.10", "C -3.07 -1.20 0.00", "N -2.19 -0.40 -0.88", "H -3.15 -0.74 0.99", "H -4.08 -1.24 -0.44", "H -2.71 -2.21 0.11", "H -2.36 1.53 -1.79", "H -3.84 0.56 -1.82", "H -3.31 1.32 -0.32", "C 0.89 -1.76 2.29", "C -0.59 -3.07 1.08", "H 1.53 -0.88 2.36", "H 0.30 -1.83 3.22", "H 1.55 -2.64 2.27", "H -1.22 -3.22 1.97", "H -1.19 -3.22 0.18", "H 0.17 -3.86 1.07", "C 3.28 0.41 -0.24", "C 2.73 -1.90 -0.41", "H 4.25 0.17 -0.69", "H 3.03 1.43 -0.52", "H 3.38 0.35 0.84", "H 1.99 -2.64 -0.69", "H 2.95 -2.00 0.66", "H 3.66 -2.10 -0.96", "Ge -1.94 -1.42 -2.66", "Ge -1.22 0.46 -4.08", "Ge 1.30 -2.32 -3.88", "Ge 4.21 0.55 -3.78", "Ge 1.54 3.29 -3.70", "Ge -0.28 -3.32 -2.27", "Ge 3.28 4.32 -2.18", "Ge 7.18 3.51 -3.77", "Ge -4.07 -2.28 -3.69", "Ge 5.02 2.71 -2.97", "Ge -2.80 1.95 -5.18", "Ge 0.10 -0.94 -5.51", "Ge 8.18 5.22 -2.21", "Ge 2.83 1.96 -5.33"]}, "run_times": ["the ground state of a slab in VASP, in PBEsol and then r²SCAN, with its answer to a field (110 atoms): 1,198 s on 16 vCPUs (Intel Xeon).", "the ground state of a slab in VASP, in PBEsol and then r²SCAN and then HSE06 (110 atoms): 3,344 s on 16 vCPUs (AMD EPYC).", "a core hole of a slab in VASP, in PBEsol and then r²SCAN, 7 runs (110 atoms): 720 to 1,329 s each on 16 vCPUs (AMD EPYC, Intel Xeon).", "a core hole of a slab in VASP, in PBEsol and then r²SCAN and then HSE06, 7 runs (110 atoms): 2,124 to 3,667 s each on 16 vCPUs (AMD EPYC, Intel Xeon)."]}